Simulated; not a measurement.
{"what": "The passage of one He atom from the gas through monolayer h-BN with a divacancy.", "series": ["Gases through monolayer h-BN with a divacancy (the gas changes)", "He through openings in monolayer h-BN (the opening changes)", "He through sheets with a divacancy (the sheet changes)"], "method": "Plane-wave PAW DFT in VASP 6.6.1, with Gaussian smearing of 0.01 eV, and a correction of the energy for the cell's dipole. Structures, and every value that names no other method, are from r²SCAN+rVV10 on Γ alone, at its own lattice constant. Structures, paths and vibrations are on quicker settings (450 eV, coarser grids and softer datasets), and the values under energies are single points at 500 eV. At each minimum and top the next lower total moment was tried too. So was the next higher, if the free guest and the empty sheet have that much, if moments were opposed, or if the gap for turning a spin was under 1.2 eV. Where a low-lying state had two or more unpaired electrons on separate atoms, one start with those opposed was tried as well. The values of HSE06+D3(BJ), rev-vdW-DF2, RPBE+D3(0) are single points at those structures, from r²SCAN+rVV10's lowest spin state and any of another total within 0.4 eV, and not their own minima or saddles. HSE06's coarse exchange grid moves a helium atom's energy with its place, so each of its values counts from the lone atom at that same place. D3 is added by the library dftd3, with no three-body term. The periodic cell is neutral, with one guest, and the sheet free-standing, with no substrate or field. Spin is collinear, with no spin–orbit coupling. Energies are static, with no zero-point or thermal terms, except where they say so.", "search": "The learned potential PET-MAD-S 1.6 proposed the structures. It relaxed the gas from 36 random places and turns within the sheet, each at a fixed height and within 2.1 Å of the defect's middle, and from ten above it. From 3 of the lowest of those in which the gas and the sheet stayed whole, it pulled the gas out to both sides, which gave 3 whole ways through. r²SCAN+rVV10 followed the lowest 2 unlike ones from end to end, by our own optimiser: each image was relaxed across the path, with a spring to its proposed place, and the saddles of any highest humps were then converged with no spring. A saddle's order was tested only in the gas's own vibrations. Minima were relaxed in r²SCAN+rVV10 with every atom free and the cell fixed. No way was tried on which the gas comes out in pieces or changes atoms with the sheet, and reactions weren't searched for, so a lower route or minimum may exist.", "lab_check": "This kind missed four of its five marks against measurements, in r²SCAN+rVV10, one of them only for want of two rates. The barriers out of bilayer silica's cage for Ar, Kr and Xe are 1% under, 11% over and 22% over those that we infer from release temperatures on Ru (Zhong et al., Adv. Funct. Mater. 29, 1806583), so their rise from Ar to Xe is 57% too steep. Ten wells on graphene are 19% deeper in all than values scaled from graphite's, and neon's twice as deep. Three wells' heights are within 4%. Of twelve measured limits on rates through perfect sheets, ten are met, and for two we have no rate. We found no measured barrier for a known vacancy, boundary or hole, so those are unchecked.", "known_errors": "The search can miss a lower path or minimum. Eight random cases were searched again, harder and from another seed: seven gave the same within 2 meV, and one a top 16% higher. In cells 1.8 times as large, three cases on graphene and h-BN had tops and wells within 7%. The other functionals are at the main one's lattice constant, so part of their spread is strain. In graphene and h-BN, RPBE gains about 0.8 eV for each Å by which the sheet's bonds lengthen in all, which can be most of a low barrier, and rev-vdW-DF2 a third of that. On the chalcogenides that turns the relaxations' noise into up to 0.01 eV, or all of helium's well. ", "definitions": "Energies count from the free, relaxed gas and the empty sheet, unless they say otherwise. The path runs from above the sheet to below it. A height is that of the gas's centre of mass over the sheet's middle plane, as that lies about the opening. A well is a minimum in which the gas is whole, and none of its atoms lies within 1.2 times their covalent radii's sum of one of the sheet's. A minimum that fails that test counts as bonded, but for a noble gas's. The energy that is simply called the well's is that of the lowest before the path's first hump, or where the faces are alike, of any deeper one after its last, whose mirror image would come first. One within the opening is any between the first and last humps, and can lie outside the sheet. The contacts are the shortest, and the tightest for the atoms' covalent radii, and needn't be whole shells. An element's widening is the mean move, away from the gas and within the sheet's plane, of its atom that is nearest to the gas and any up to 0.3 Å further.", "empty_sheet": {"cell": "B35N35", "lattice_constant_A": 2.498, "faces_are_alike": true, "widest_straight_channel_radius_to_the_nuclei_A": 1.8, "buckling_A": 0.03, "cell_moment_muB": 0, "gap_between_the_cells_levels_at_Γ_eV": {"r²SCAN+rVV10": 2.36, "HSE06+D3(BJ)": 3.51}, "about": "It was relaxed from the lowest form that an earlier search, in our DFT code, had found from starts near the plain cut. One whose atoms have hopped to other sites could be lower.", "largest_move_as_the_opening_relaxed_A": 0.34}, "free_gas": {"moment_muB": 0}, "energies": {"top_over_the_free_gas_eV": {"r²SCAN+rVV10": 1.49, "HSE06+D3(BJ)": 1.5, "rev-vdW-DF2": 2.1, "RPBE+D3(0)": 2.02}, "well_over_the_free_gas_eV": {"r²SCAN+rVV10": -0.014, "HSE06+D3(BJ)": -0.019, "rev-vdW-DF2": -0.02, "RPBE+D3(0)": -0.024}, "top_over_the_well_eV": {"r²SCAN+rVV10": 1.5, "HSE06+D3(BJ)": 1.51, "rev-vdW-DF2": 2.12, "RPBE+D3(0)": 2.04}}, "agreement": {"top_over_the_free_gas": "The 4 functionals span 0.61 eV (41% of r²SCAN+rVV10's value), and agree on the sign.", "well_over_the_free_gas": "The 4 functionals span 0.010 eV (71% of r²SCAN+rVV10's value), and agree on the sign.", "note": "At the top the sheet's bonds are 0.49 Å shorter in all than when it is empty. By a fit across our cases, that alone raises RPBE+D3(0)'s value by about 0.4 eV, as the sheet isn't at its own lattice constant, so the spread here isn't that of the fully relaxed methods."}, "the_gas's_vibrations_per_cm": {"about": "Harmonic, with the sheet held still, and negative where imaginary. Those under about 100 are within the noise.", "at_the_top": [569, 638], "along_the_path": -275}, "what_zero_point_energy_would_add_to_the_top_eV": 0.075, "rates": {"about": "Passages a second through one opening, from the gas at 1 bar, by harmonic transition-state theory with no tunnelling: the prefactor times exp(−top/kT). The prefactor has the ideal gas's free energy, and its vibrations and zero-point energy, free and at the top, with the sheet held still and soft or imaginary modes taken as at least 50 cm⁻¹. It counts one saddle, however many alike there are, and assumes that the opening is empty, so it's rough, by a factor of ten or more. A method whose rate would exceed that at which the gas arrives at the channel is left out.", "at_25_C": {"the_gas's_entropy_J_per_mol_K": 126, "log10_of_arrivals_per_s": 8.9, "log10_of_the_prefactor_per_s": 6.1, "log10_of_the_rate_per_s": {"r²SCAN+rVV10": -19.1, "HSE06+D3(BJ)": -19.3, "rev-vdW-DF2": -29.4, "RPBE+D3(0)": -28.1}, "spread_in_decades": 10.3}, "at_400_C": {"the_gas's_entropy_J_per_mol_K": 143, "log10_of_arrivals_per_s": 8.7, "log10_of_the_prefactor_per_s": 6.5, "log10_of_the_rate_per_s": {"r²SCAN+rVV10": -4.7, "HSE06+D3(BJ)": -4.8, "rev-vdW-DF2": -9.2, "RPBE+D3(0)": -8.6}, "spread_in_decades": 4.6}}, "well_before_the_top": {"height_A": 2.99, "from_the_axis_A": 0.22, "closest_contacts_A": ["He to N 3.38", "He to N 3.41", "He to B 3.58", "He to B 3.61", "He to B 3.69", "He to B 3.76"], "bader_charge_e": 0.0, "largest_move_of_a_sheet_atom_A": 0.02, "cell_moment_muB": 0, "gap_between_the_cells_levels_at_Γ_eV": {"r²SCAN+rVV10": 2.36, "HSE06+D3(BJ)": 3.51}}, "top_of_the_path": {"height_A": 0.0, "from_the_axis_A": 0.58, "closest_contacts_A": ["He to N 1.92", "He to N 1.92", "He to B 2.32", "He to B 2.32"], "bader_charge_e": -0.02, "widening_A": {"N": 0.43, "B": 0.13}, "largest_move_of_a_sheet_atom_A": 0.92, "cell_moment_muB": 0, "largest_opposed_moments_in_the_atoms'_spheres_muB": {"r²SCAN+rVV10": [0.66, -0.66], "HSE06+D3(BJ)": [0.66, -0.66], "rev-vdW-DF2": [0.61, -0.61], "RPBE+D3(0)": [0.61, -0.61]}, "gap_between_the_cells_levels_at_Γ_eV": {"r²SCAN+rVV10": 2.39, "HSE06+D3(BJ)": 3.34}, "energy_of_deforming_the_sheet_alone_eV": 0.44}, "path": {"about": "In r²SCAN+rVV10 on the quicker settings, with the smearing's entropy. Here energies count from the first image, in which the gas is already near the sheet, at about -0.01 eV from the free gas. The images include the saddles that were climbed. The others are only roughly relaxed, on springs, and can lie a few per cent over those. Of two humps that mirror each other only one was climbed.", "images_height_A": [3.01, 2.63, 2.34, 2.0, 1.62, 1.26, 0.92, 0.53, 0.36, 0.0, 0.0, -0.29, -0.42, -0.79, -1.13, -1.51, -1.89, -2.26, -2.62, -3.01], "images_eV": [0.0, 0.0, 0.02, 0.12, 0.32, 0.73, 0.72, 1.15, 1.44, 1.53, 1.53, 1.47, 1.35, 0.9, 0.89, 0.41, 0.14, 0.03, 0.0, 0.0], "images_cell_moment_muB": [0.0, 0.0, 0.0, 0.0, 0.0, 0.0, 0.0, 0.0, 2.0, 0.0, 0.0, 2.0, 0.0, 0.0, 0.0, 0.0, 0.0, 0.0, 0.0, 0.0], "saddles": [{"height_A": 0.0, "eV": 1.53}], "other_paths_tops_eV": [1.56]}, "structures": {"about": "Cartesian positions in Å, from r²SCAN+rVV10, of the guest and then of 24 of the sheet's atoms about its way.", "cell": [[14.99, 0.0, 0.0], [-7.495, 12.982, 0.0], [0.0, 0.0, 14.0]], "empty": ["B -1.98 2.48 0.00", "N -0.88 1.57 0.00", "N -1.92 3.93 0.01", "B 1.91 -3.95 0.01", "B 0.84 -1.61 0.00", "N 1.96 -2.52 0.01", "B 1.81 0.07 0.00", "N 3.16 -0.43 0.00", "B 0.48 2.24 -0.01", "N 1.76 1.56 -0.01", "B -0.65 4.60 0.00", "N 0.55 3.78 -0.01", "B 3.23 -1.86 0.01", "B 4.38 0.32 0.00", "B 3.02 2.39 -0.01", "N -4.36 -0.31 0.00", "B -4.31 -1.74 -0.01", "N -3.00 -2.36 -0.01", "B -3.14 0.48 0.00", "N -1.80 -0.02 -0.01", "N -3.26 1.88 0.01", "B -0.56 -3.82 -0.01", "B -1.70 -1.53 -0.01", "N -0.47 -2.30 -0.01"], "well_before_the_top": ["He -0.21 0.06 2.98", "B -1.98 2.48 0.01", "N -0.88 1.57 0.00", "N -1.92 3.93 0.01", "B 1.91 -3.95 -0.01", "B 0.84 -1.61 -0.01", "N 1.96 -2.52 -0.01", "B 1.81 0.07 -0.01", "N 3.16 -0.43 -0.01", "B 0.48 2.24 0.00", "N 1.76 1.56 -0.01", "B -0.65 4.60 0.00", "N 0.55 3.78 0.00", "B 3.23 -1.86 -0.01", "B 4.38 0.32 -0.01", "B 3.02 2.39 -0.01", "N -4.36 -0.31 0.01", "B -4.31 -1.74 0.00", "N -3.00 -2.36 0.00", "B -3.14 0.48 0.01", "N -1.80 -0.02 0.00", "N -3.26 1.88 0.02", "B -0.56 -3.82 -0.01", "B -1.70 -1.53 0.00", "N -0.47 -2.30 -0.01"], "top_of_the_path": ["He -0.50 0.30 -0.01", "B -1.91 2.55 0.28", "N -0.67 2.05 0.76", "N -1.89 3.99 0.17", "B 1.89 -3.96 -0.01", "B 0.79 -1.63 -0.05", "N 1.92 -2.52 -0.02", "B 1.81 0.13 0.03", "N 3.14 -0.40 -0.01", "B 0.60 2.48 0.32", "N 1.78 1.64 0.11", "B -0.62 4.68 0.16", "N 0.63 3.94 0.18", "B 3.19 -1.84 -0.02", "B 4.37 0.34 -0.01", "B 3.06 2.44 0.04", "N -4.40 -0.35 -0.14", "B -4.36 -1.80 -0.14", "N -3.10 -2.51 -0.17", "B -3.16 0.39 -0.26", "N -2.11 -0.43 -0.75", "N -3.12 1.80 0.02", "B -0.58 -3.86 -0.06", "B -1.85 -1.76 -0.32", "N -0.53 -2.36 -0.12"]}, "run_times": ["r²SCAN+rVV10 relaxations of the perfect sheet's unit in VASP, at eight lattice constants (2 atoms): 412 s on 8 vCPUs (AMD EPYC).", "r²SCAN+rVV10 relaxation in VASP, with any trials of other spin states, 5 runs (70 to 71 atoms): 245 to 1,450 s each on 16 vCPUs (AMD EPYC, Intel Xeon).", "a search for resting places and paths, by the learned potential PET-MAD-S 1.6 (71 atoms): 614 s on 8 vCPUs (AMD EPYC).", "r²SCAN+rVV10 relaxation of one image across its path, in VASP, 65 runs (71 atoms): 139 to 3,658 s each on 16 vCPUs (AMD EPYC, Intel Xeon).", "r²SCAN+rVV10 search for a saddle in VASP, with the guest's vibrations and any trials of other spin states there, 5 runs (71 atoms): 3,324 to 7,151 s each on 16 vCPUs (AMD EPYC, Intel Xeon).", "r²SCAN+rVV10 search for the lowest crossing of two spin states, in VASP, 5 runs (71 atoms): 3,522 to 8,609 s each on 16 vCPUs (AMD EPYC, Intel Xeon).", "single points in VASP, with any trials of other spin states, by r²SCAN+rVV10, rev-vdW-DF2, RPBE+D3(0), 3 runs (70 to 71 atoms): 507 to 3,489 s each on 16 vCPUs (AMD EPYC, Intel Xeon).", "single points in VASP, with any trials of other spin states, by r²SCAN+rVV10, HSE06+D3(BJ), 3 runs (70 to 71 atoms): 389 to 1,284 s each on 32 vCPUs (AMD EPYC).", "single points in VASP, with any trials of other spin states, by r²SCAN+rVV10, HSE06+D3(BJ), 3 runs (1 atoms): 67 to 115 s each on 8 vCPUs (AMD EPYC, Intel Xeon).", "single points in VASP, with any trials of other spin states, by r²SCAN+rVV10 (70 atoms): 1,312 s on 16 vCPUs (AMD EPYC).", "single points in VASP, with any trials of other spin states, by r²SCAN+rVV10, rev-vdW-DF2, RPBE+D3(0) (1 atoms): 150 s on 8 vCPUs (AMD EPYC).", "single points in VASP, with any trials of other spin states, by r²SCAN+rVV10 (1 atoms): 49 s on 8 vCPUs (AMD EPYC)."]}